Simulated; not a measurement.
{"formula": "CsPuO2(CO3)", "space_group": "P6_3/mmc", "property": "electric field gradients and quadrupole couplings", "method": {"name": "r²SCAN+U (U = 1 eV on Pu)", "program": "dft", "known_error": "In our tests on 74 crystals, none a known magnet or with a U, 83 quadrupole couplings lay typically 10% from the measured ones, but small ones can be far off, and in four salts with nearly degenerate d orbitals Fe's Mössbauer splittings were mostly 1.6 to 3 times too large."}, "notes": ["The gradients are for atoms at rest. Vzz is the tensor's principal value of largest size. A coupling is the size of eQVzz/h, for the isotope's tabulated quadrupole moment Q (Stone, IAEA, INDC(NDS)-0833, 2021). A site's number counts its element's sites in the structure's order.", "Spin–orbit coupling is left out, which can move the gradients at and beside Pu. In our tests it moved some heavy elements' by next to nothing, and Bi's in Bi₂Se₃ by over half.", "The gradients are those of the magnetic state, whose order, uneven filling of the orbitals or slight distortion can give a site a gradient or an asymmetry that the structure's symmetry forbids. Where it makes a site's atoms differ, the largest is given. An NQR line leaves out the hyperfine field of that order, which would split it.", "The remaining notes are on the crystal's structure and ground state.", "With spin–orbit coupling a gap in r²SCAN+U is usually too narrow, so it needn't be nearer the real one than the gap without.", "r²SCAN+U can choose the wrong magnetic order, or give one to a crystal that really has none."], "caution": "The crystal's structure or ground state is in some doubt; see the notes after the results.", "values": {"sites": {"Cs": {"Vzz_1e21_V_per_m2": 1.86, "asymmetry": 0.0, "isotope": "133Cs", "quadrupole_coupling_size_MHz": 0.154, "highest_NQR_line_MHz": 0.033}, "Pu": {"Vzz_1e21_V_per_m2": null}, "C": {"Vzz_1e21_V_per_m2": 2.87, "asymmetry": 0.0}, "O1": {"Vzz_1e21_V_per_m2": 3.38, "asymmetry": 0.0, "Vzz_axis": "along c (towards a neighbouring Pu)", "isotope": "17O", "quadrupole_coupling_size_MHz": 2.09, "highest_NQR_line_MHz": 0.628}, "O2": {"Vzz_1e21_V_per_m2": 10.1, "asymmetry": 0.48, "Vzz_axis": "at right angles to c (towards a neighbouring C)", "isotope": "17O", "quadrupole_coupling_size_MHz": 6.28, "highest_NQR_line_MHz": 1.81}}}, "structure": {"cell": {"a": 5.12, "c": 11.977}, "sites": [["Cs", "2a", 0, 0, 0], ["Pu", "2c", "1/3", "2/3", 0.25], ["C", "2d", "1/3", "2/3", 0.75], ["O", "4f", "1/3", "2/3", 0.0995], ["O", "6h", 0.8115, 0.623, 0.25]], "relaxed_in": "r²SCAN+U (U = 1 eV on Pu)", "starting_structure": "a calculated one, made by putting other elements into a structure from the Materials Project or the Crystallography Open Database and relaxing it with the learned potential PET-OMat"}, "ground_state": {"method": "r²SCAN+U", "program": "dft", "energy_above_hull_meV_per_atom": 0, "magnetic_order": "antiferromagnetic"}, "notes_on_the_results": {"notes": ["In 10²¹ V/m², Vzz comes out as +80.5 (asymmetry 0.00) at Pu. That isn't given as a value, since the f shell may be partly filled, and this calculation can't be relied on for which of its orbitals are filled.", "By Löwdin's projections, O1's p orbital along the axis of Vzz holds 1.45 electrons, and the two across it 1.55 each on average; O2's p orbital along the axis of Vzz holds 1.42 electrons, and the two across it 1.68 each on average. These counts move charge from anions to cations, so they compare only between sites with like neighbours, and to about 0.03 electron. In our tests such counts followed large changes of a gradient, but not always those of about 10%.", "The remaining notes are on the crystal's structure and ground state.", "The ground state's moments on plutonium are the spins alone, without the orbital moments that spin–orbit coupling brings. The real moments on plutonium, and their order, may be quite different, or they may vanish.", "The electrons with a U may settle in several states, and this is the lowest that a search found in this cell."]}, "run_times": {"this_property": ["r²SCAN+U single point with electric field gradients (32 atoms, 128 k-points, spin-polarised): 50 s on 16 vCPUs (Intel Xeon).", "r²SCAN+U single point (32 atoms, 128 k-points, spin-polarised): 2.1 min on 16 vCPUs (Intel Xeon).", "Together these used 46 vCPU-minutes."]}}